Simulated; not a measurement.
{"series": "The ions of IrMeX, in the gas", "what_changes": "the ligand X", "about": "These values are gathered from the members' own records, and the series may have further members that aren't given here. A pair of members is compared in the methods that have both. The methods disagree on it if two put it in opposite orders, each by more than any stated margin, and it's otherwise too close to tell if one is within that margin. Signs are counted likewise. A percentage is null where the mean size is within the margin. Agreement between methods doesn't show that they're right.", "quantities": [{"quantity": "the vertical ionisation energy, in eV", "methods_and_checks": ["Single points in PySCF, in a triple-zeta basis with diffuse functions (quadruple zeta for CCSD(T)), on ωB97X-D3(BJ) structures, with a shared spin–orbit shift and, unless the value is vertical, zero-point energy. A member may never have been made. The check that follows covers only the members that are marked as within it. On 24 measured vertical ionisation energies of transition metals' compounds (d⁰ and d¹⁰ halides and oxides, metallocenes and two carbonyls), ωB97M-V is off by a mean of 0.22 eV (2.3%), which passes the limit of 5% that was set beforehand, as do its trends."], "members": [{"member": "IrMe2 (X = Me)", "ωB97M-V": 7.96, "PBE0-D3(BJ)": 7.88, "r²SCAN-D4": 7.85, "B2GP-PLYP-D3(BJ)": 7.99, "CCSD(T)": 8.02}, {"member": "IrMeF (X = F)", "note": "IrMeF has 1 further Ir–H contact at a bonding distance (1.93 Å). The quartet of IrMeF lies too close to its doublet to be sure of its spin.", "ωB97M-V": 9.09, "PBE0-D3(BJ)": 9.04, "r²SCAN-D4": 9.01, "B2GP-PLYP-D3(BJ)": 9.19, "CCSD(T)": 9.18}, {"member": "IrMeCl (X = Cl)", "note": "The lowest state of IrMeCl⁺ at the neutral's structure differs from the neutral's by more than one electron's orbital, so a spectrum's first strong band may be another's. The quartet of IrMeCl lies too close to its doublet to be sure of its spin.", "ωB97M-V": 8.77, "PBE0-D3(BJ)": 8.66, "r²SCAN-D4": 8.59, "B2GP-PLYP-D3(BJ)": 8.81, "CCSD(T)": 8.79}], "agreement": {"margin": 0.05, "all methods": {"on_each_member's_sign": {"agree": 3, "disagree": 0}, "on_each_pair's_order": {"agree": 3, "disagree": 0}}, "PBE0-D3(BJ) against ωB97M-V": {"on_each_member's_sign": {"agree": 3, "disagree": 0}, "on_each_pair's_order": {"agree": 3, "disagree": 0}, "mean_difference": -0.08, "mean_absolute_difference_as_percent_of_the_mean_size": 0.9, "mean_absolute_difference_in_changes_between_members_as_percent_of_their_mean_size": 5.3}, "r²SCAN-D4 against ωB97M-V": {"on_each_member's_sign": {"agree": 3, "disagree": 0}, "on_each_pair's_order": {"agree": 3, "disagree": 0}, "mean_difference": -0.123, "mean_absolute_difference_as_percent_of_the_mean_size": 1.4, "mean_absolute_difference_in_changes_between_members_as_percent_of_their_mean_size": 8.8}, "B2GP-PLYP-D3(BJ) against ωB97M-V": {"on_each_member's_sign": {"agree": 3, "disagree": 0}, "on_each_pair's_order": {"agree": 3, "disagree": 0}, "mean_difference": 0.0567, "mean_absolute_difference_as_percent_of_the_mean_size": 0.7, "mean_absolute_difference_in_changes_between_members_as_percent_of_their_mean_size": 6.2}, "CCSD(T) against ωB97M-V": {"on_each_member's_sign": {"agree": 3, "disagree": 0}, "on_each_pair's_order": {"agree": 3, "disagree": 0}, "mean_difference": 0.0567, "mean_absolute_difference_as_percent_of_the_mean_size": 0.7, "mean_absolute_difference_in_changes_between_members_as_percent_of_their_mean_size": 6.2}}}, {"quantity": "the adiabatic ionisation energy, in eV", "methods_and_checks": ["Single points in PySCF, in a triple-zeta basis with diffuse functions (quadruple zeta for CCSD(T)), on ωB97X-D3(BJ) structures, with a shared spin–orbit shift and, unless the value is vertical, zero-point energy. A member may never have been made. Each ion has the lowest form that any start reached. Other isomers weren't searched for, and may lie lower. The check that follows covers only the members that are marked as within it. On 23 measured adiabatic ionisation energies of transition metals' compounds (small oxides, carbonyls, Cp compounds and three monofluorides), ωB97M-V is off by a mean of 0.22 eV (2.9%), which passes the limit of 5% that was set beforehand, as do its trends."], "members": [{"member": "IrMe2 (X = Me)", "ωB97M-V": 7.9, "PBE0-D3(BJ)": 7.82, "r²SCAN-D4": 7.8, "B2GP-PLYP-D3(BJ)": 7.92, "CCSD(T)": 7.94}, {"member": "IrMeF (X = F)", "note": "IrMeF has 1 further Ir–H contact at a bonding distance (1.93 Å). IrMeF⁺ has 1 stretched or broken C–H bond (2.25 Å) and 1 new Ir–H contact at a bonding distance (1.80 Å). So this value isn't comparable with an intact ion's. The quartet of IrMeF lies too close to its doublet to be sure of its spin.", "ωB97M-V": 8.71, "PBE0-D3(BJ)": 8.59, "r²SCAN-D4": 8.33, "B2GP-PLYP-D3(BJ)": 8.33, "CCSD(T)": 8.41}, {"member": "IrMeCl (X = Cl)", "note": "The quartet of IrMeCl lies too close to its doublet to be sure of its spin.", "ωB97M-V": 8.63, "PBE0-D3(BJ)": 8.53, "r²SCAN-D4": 8.42, "B2GP-PLYP-D3(BJ)": 8.63, "CCSD(T)": 8.65}], "agreement": {"margin": 0.05, "all methods": {"on_each_member's_sign": {"agree": 3, "disagree": 0}, "on_each_pair's_order": {"agree": 2, "disagree": 1}}, "PBE0-D3(BJ) against ωB97M-V": {"on_each_member's_sign": {"agree": 3, "disagree": 0}, "on_each_pair's_order": {"agree": 3, "disagree": 0}, "mean_difference": -0.1, "mean_absolute_difference_as_percent_of_the_mean_size": 1.2, "mean_absolute_difference_in_changes_between_members_as_percent_of_their_mean_size": 4.9}, "r²SCAN-D4 against ωB97M-V": {"on_each_member's_sign": {"agree": 3, "disagree": 0}, "on_each_pair's_order": {"agree": 2, "disagree": 1}, "mean_difference": -0.23, "mean_absolute_difference_as_percent_of_the_mean_size": 2.7, "mean_absolute_difference_in_changes_between_members_as_percent_of_their_mean_size": 34.6}, "B2GP-PLYP-D3(BJ) against ωB97M-V": {"on_each_member's_sign": {"agree": 3, "disagree": 0}, "on_each_pair's_order": {"agree": 2, "disagree": 1}, "mean_difference": -0.12, "mean_absolute_difference_as_percent_of_the_mean_size": 1.6, "mean_absolute_difference_in_changes_between_members_as_percent_of_their_mean_size": 49.4}, "CCSD(T) against ωB97M-V": {"on_each_member's_sign": {"agree": 3, "disagree": 0}, "on_each_pair's_order": {"agree": 2, "disagree": 1}, "mean_difference": -0.08, "mean_absolute_difference_as_percent_of_the_mean_size": 1.4, "mean_absolute_difference_in_changes_between_members_as_percent_of_their_mean_size": 42.0}}}, {"quantity": "the adiabatic electron affinity, in eV", "methods_and_checks": ["Single points in PySCF, in a triple-zeta basis with diffuse functions (quadruple zeta for CCSD(T)), on ωB97X-D3(BJ) structures, with a shared spin–orbit shift and, unless the value is vertical, zero-point energy. A member may never have been made. Each ion has the lowest form that any start reached. Other isomers weren't searched for, and may lie lower. The check that follows covers only the members that are marked as within it. On 36 measured adiabatic electron affinities of transition metals' compounds (mostly oxides and carbonyls, with only two halides), ωB97M-V is off by a mean of 0.20 eV (9.8%), which passes the limit of 12% that was set beforehand, as do its trends."], "members": [{"member": "IrMe2 (X = Me)", "note": "The triplet of IrMe2⁻ lies too close to its singlet to be sure of its spin.", "ωB97M-V": 0.86, "PBE0-D3(BJ)": 0.92, "r²SCAN-D4": 1.0, "B2GP-PLYP-D3(BJ)": 1.13, "CCSD(T)": 1.18}, {"member": "IrMeF (X = F)", "note": "IrMeF has 1 further Ir–H contact at a bonding distance (1.93 Å). IrMeF⁻ has 1 stretched or broken C–H bond (2.21 Å). So this value isn't comparable with an intact ion's. The methods disagree on the spin of IrMeF⁻: the triplet is lower in ωB97M-V, by up to 0.08 eV. The relaxed IrMeF⁻ is taken as the singlet in every method. ωB97M-V is 0.45 eV from CCSD(T) for this value, so the main value is unsure. Its own record has more doubts.", "ωB97M-V": 2.06, "PBE0-D3(BJ)": 2.13, "r²SCAN-D4": 2.29, "B2GP-PLYP-D3(BJ)": 2.52, "CCSD(T)": 2.52}, {"member": "IrMeCl (X = Cl)", "note": "IrMeCl⁻ has 1 stretched or broken C–H bond (2.26 Å) and 1 new Ir–H contact at a bonding distance (1.54 Å). So this value isn't comparable with an intact ion's. The methods disagree on the spin of IrMeCl⁻: the triplet is lower in ωB97M-V, by up to 0.09 eV. The relaxed IrMeCl⁻ is taken as the singlet in every method. ωB97M-V is 0.49 eV from CCSD(T) for this value, so the main value is unsure. Its own record has more doubts.", "ωB97M-V": 2.24, "PBE0-D3(BJ)": 2.29, "r²SCAN-D4": 2.49, "B2GP-PLYP-D3(BJ)": 2.7, "CCSD(T)": 2.72}], "agreement": {"margin": 0.05, "all methods": {"on_each_member's_sign": {"agree": 3, "disagree": 0}, "on_each_pair's_order": {"agree": 3, "disagree": 0}}, "PBE0-D3(BJ) against ωB97M-V": {"on_each_member's_sign": {"agree": 3, "disagree": 0}, "on_each_pair's_order": {"agree": 3, "disagree": 0}, "mean_difference": 0.06, "mean_absolute_difference_as_percent_of_the_mean_size": 3.5, "mean_absolute_difference_in_changes_between_members_as_percent_of_their_mean_size": 1.4}, "r²SCAN-D4 against ωB97M-V": {"on_each_member's_sign": {"agree": 3, "disagree": 0}, "on_each_pair's_order": {"agree": 3, "disagree": 0}, "mean_difference": 0.207, "mean_absolute_difference_as_percent_of_the_mean_size": 12.0, "mean_absolute_difference_in_changes_between_members_as_percent_of_their_mean_size": 8.0}, "B2GP-PLYP-D3(BJ) against ωB97M-V": {"on_each_member's_sign": {"agree": 3, "disagree": 0}, "on_each_pair's_order": {"agree": 3, "disagree": 0}, "mean_difference": 0.397, "mean_absolute_difference_as_percent_of_the_mean_size": 23.1, "mean_absolute_difference_in_changes_between_members_as_percent_of_their_mean_size": 13.8}, "CCSD(T) against ωB97M-V": {"on_each_member's_sign": {"agree": 3, "disagree": 0}, "on_each_pair's_order": {"agree": 3, "disagree": 0}, "mean_difference": 0.42, "mean_absolute_difference_as_percent_of_the_mean_size": 24.4, "mean_absolute_difference_in_changes_between_members_as_percent_of_their_mean_size": 11.6}}}, {"quantity": "the peak of the total cross section for ionisation by electrons, in Å²", "methods_and_checks": ["The binary-encounter-Bethe (BEB) model, on PySCF's Hartree–Fock orbitals with its threshold moved to DFT's ionisation energy, or on G₀W₀'s levels from ωB97X-D3(BJ). Both have core potentials beyond Ne. On 1 measured peak cross section of a transition metal's compound, BEB on Hartree–Fock's levels is off by 0.30 Å² (2.0%), but that is too few to judge."], "members": [{"member": "IrMe2 (X = Me)", "BEB on Hartree–Fock's levels": 13.1, "BEB on G₀W₀'s levels": 15.0}, {"member": "IrMeF (X = F)", "note": "IrMeF has 1 further Ir–H contact at a bonding distance (1.93 Å). The quartet of IrMeF lies too close to its doublet to be sure of its spin.", "BEB on Hartree–Fock's levels": 9.38, "BEB on G₀W₀'s levels": 11.2}, {"member": "IrMeCl (X = Cl)", "note": "The quartet of IrMeCl lies too close to its doublet to be sure of its spin.", "BEB on Hartree–Fock's levels": 12.0, "BEB on G₀W₀'s levels": 14.1}], "agreement": {"BEB on G₀W₀'s levels against BEB on Hartree–Fock's levels": {"on_each_member's_sign": {"agree": 3, "disagree": 0}, "on_each_pair's_order": {"agree": 3, "disagree": 0}, "mean_difference": 1.94, "mean_absolute_difference_as_percent_of_the_mean_size": 16.9, "mean_absolute_difference_in_changes_between_members_as_percent_of_their_mean_size": 7.5}}}, {"quantity": "the mean static electronic polarisability, in Å³", "methods_and_checks": ["ωB97M-V without its VV10 term, in PySCF, with all electrons in x2c-TZVPPall and diffuse functions. The polarisability is the electronic part alone, from the dipole in small static fields. The check that follows covers only the members that are marked as within it. On 16 measured polarisabilities (of hydrides, halides, three metallocenes and OsO4), ωB97M-V is off by a mean of 0.31 Å³ (3.6%), which passes the limit of 6% that was set beforehand, as do its trends."], "members": [{"member": "IrMe2 (X = Me)", "ωB97M-V": 11.2}, {"member": "IrMeF (X = F)", "note": "IrMeF has 1 further Ir–H contact at a bonding distance (1.93 Å). The quartet of IrMeF lies too close to its doublet to be sure of its spin.", "ωB97M-V": 8.14}, {"member": "IrMeCl (X = Cl)", "note": "The quartet of IrMeCl lies too close to its doublet to be sure of its spin.", "ωB97M-V": 10.5}]}]}